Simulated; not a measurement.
{"formula": "LaMnO4", "space_group": "P2_1/c", "property": "refractive index and optical absorption", "method": {"name": "r²SCAN+U by independent particles, moved to HSE06's gap, without excitons, local fields, phonons or spin–orbit coupling", "program": "dft", "known_error": "We have no test on magnets, and in our tests on 54 other crystals with direct gaps over 1.2 eV, it missed the refractive index measured below the gap by 3% on average."}, "notes": ["In a magnet one shift for all transitions is crude, and those within an ion's own shell, which colour many such crystals, are missing. r²SCAN+U misplaces the f levels of La, so the transitions from or to them are unreliable.", "The onsets share the error of HSE06's gap. In our tests on 44 magnetic insulators of 3d metals, HSE06 missed the measured gap, mostly an edge of absorption, by 0.7 eV on average, and was usually too wide.", "Coordinates of k are in the reciprocal axes of the conventional cell.", "The remaining notes are on the crystal's structure and ground state.", "In our tests on oxides, the gap in r²SCAN with a U missed measured ones by 0.5 eV on average, and was about as often too wide as too narrow.", "r²SCAN+U can choose the wrong magnetic order, or give one to a crystal that really has none."], "caution": "The crystal's structure or ground state is in some doubt; see the notes after the results.", "structure": {"cell": {"a": 6.666, "b": 7.257, "c": 8.381, "beta": 125.89}, "sites": [["La", "4e", 0.1794, 0.1558, 0.2807], ["Mn", "4e", 0.311, 0.6645, 0.1988], ["O", "4e", 0.1043, 0.6598, 0.6102], ["O", "4e", 0.1821, 0.0015, 0.7525], ["O", "4e", 0.3423, 0.6105, 0.0185], ["O", "4e", 0.394, 0.218, 0.1209]], "relaxed_in": "r²SCAN+U (U = 1.7 eV on Mn)", "starting_structure": "a guess, made by putting other elements into another crystal's structure, and relaxing or resizing it with learned potentials"}, "values": {"refractive_index_at_long_wavelengths": 2.15, "electronic_permittivity": 4.62, "refractive_index_at_589_nm": 2.24, "refractive_index_at_589_nm_by_polarisation": {"along b": 2.16, "nearly perpendicular to the ab plane": 2.19, "at 7° from a": 2.36}, "birefringence_at_long_wavelengths": 0.166, "birefringence_at_589_nm": 0.207, "abbe_number": 15, "onset_of_direct_absorption_at_1_per_μm_eV": 2.98, "onset_above_band_gap_eV": 0.03, "onset_of_direct_absorption_at_10_per_μm_eV": 3.31, "direct_absorption_at_589_nm_per_μm": 0, "efficiency_of_an_ideal_solar_cell_0.5_μm_thick_by_direct_absorption_percent": 4.7}, "ground_state": {"method": "r²SCAN+U", "program": "dft", "energy_above_hull_meV_per_atom": 61, "magnetic_order": "ferromagnetic", "kind_of_order_is_decided_in_this_method": false}, "notes_on_the_results": {"notes": ["Every transition is moved up by 1.37 eV, which makes the least direct gap 2.95 eV, as in HSE06. That is also its band gap.", "The transition across r²SCAN+U's least direct gap, at a point near k = (0.5, 0.41, 0), is weak: its Kane energy 2|p|²/m is 0.23 eV, as a mean over polarisations. That is summed over the 2 transitions within about 0.03 eV of the lowest. The first transition at that point whose mean Kane energy is 1 eV or more lies 2.64 eV higher.", "Some polarisation reaches 1 per μm at 2.96 eV, and at 3.27 eV all of them do, a spread of 0.31 eV. The first polarisation lies at 7° from a and the last along b, 90° apart.", "Up to 10 eV, the mean ε₂, smoothed, has peaks of 1.4 at 3.8 eV and 6.4 at 6.1 eV.", "Sunlight (AM1.5G) offers 2.2 mA/cm² above the band gap of 2.95 eV, of which a film 500 nm thick on a mirror, with no reflection at its front, absorbs 1.9. With only the radiative loss of a perfect absorber with that gap, a film's efficiency would be 4.7%.", "The remaining notes are on the crystal's structure and ground state.", "The magnetic order is undecided, since the lowest states are too close to rank with confidence.", "The gap depends on the order: in r²SCAN+U and on the same k-points, another state, with opposed spins and no net moment, has a gap that is 0.28 eV wider."]}, "run_times": {"this_property": ["HSE06 single point with band energies (24 atoms, 24 k-points, bands at 6 k-points, spin-polarised): 70 s on 16 vCPUs (AMD EPYC).", "r²SCAN+U single point with independent-particle optics, 2 runs (24 atoms, 128 k-points, spin-polarised): 71 s (1 k-point for the optics, 103 empty bands) and 31 min (139 empty bands) on 16 vCPUs (AMD EPYC).", "Together these used 8.9 vCPU-hours."]}}